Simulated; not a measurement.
{"formula": "NaGaSi3O8", "space_group": "P-1", "property": "Bader charges", "method": {"name": "r²SCAN, with Bader's analysis of the density", "program": "our DFT code", "known_error": "In our tests on over 100 crystals, our DFT code's and VASP's mean charges of an element differed by 0.01 e in the median, and by about 0.3 e at most, in perchlorates, where our DFT code's match a calculation with all the electrons."}, "notes": ["Sites are numbered by element in the order of the structure's list, and are given only where an element's atoms differ by 0.05 e or more.", "A Bader charge is not an oxidation state: in a salt it's usually smaller, and in an alloy it also counts how the atoms share the space.", "Our own script averages the atoms' charges, and gives any maximum of the density on a bond between two like atoms of a non-metal or metalloid to those atoms.", "The remaining notes are on the crystal's structure and ground state.", "The gap in r²SCAN is typically 20 to 30% too narrow, by our tests."], "values": {"mean_charges_e": {"Na": 0.91, "Ga": 2.01, "Si": 3.35, "O": -1.62}, "charges_of_unlike_sites_e": {"O1": -1.56, "O2": -1.55, "O3": -1.69, "O4": -1.7, "O5": -1.53, "O6": -1.69, "O7": -1.55, "O8": -1.7}, "mean_basin_volumes_Å3": {"Na": 9.1, "Ga": 8.8, "Si": 2.7, "O": 17.7}}, "structure": {"cell": {"a": 7.222, "b": 7.425, "c": 7.787, "alpha": 115.39, "beta": 107.29, "gamma": 100.45}, "sites": [["Na", "2i", 0.1463, 0.2767, 0.249], ["Ga", "2i", 0.2043, 0.8406, 0.18], ["Si", "2i", 0.2424, 0.1797, 0.823], ["Si", "2i", 0.3098, 0.5833, 0.8016], ["Si", "2i", 0.3606, 0.7904, 0.5565], ["O", "2i", 0.0428, 0.1135, 0.8648], ["O", "2i", 0.181, 0.7085, 0.9113], ["O", "2i", 0.2247, 0.3322, 0.7243], ["O", "2i", 0.2666, 0.9702, 0.6609], ["O", "2i", 0.2654, 0.6896, 0.3063], ["O", "2i", 0.2792, 0.5894, 0.5878], ["O", "2i", 0.3897, 0.1149, 0.3302], ["O", "2i", 0.444, 0.3093, 0.0469]], "relaxed_in": "r²SCAN", "starting_structure": "a calculated one from the Open Quantum Materials Database"}, "ground_state": {"method": "r²SCAN", "program": "our DFT code", "energy_above_hull_meV_per_atom": 1, "magnetic_order": "none"}, "run_times": {"this_property": ["Our DFT code, r²SCAN single point with Bader charges (26 atoms, 5×5×5 k-mesh): 20 s on 16 vCPUs (Intel Xeon)."]}}